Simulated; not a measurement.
{"formula": "CsSnSe3", "space_group": "P-1", "property": "surface energy and band edges", "of": {"face": "(0 1 0)", "termination": "Cs, with Se at 0.13 Å beneath it as cut"}, "method": {"name": "r²SCAN+rVV10 on a slab, with HSE06 for the band edges that are marked so", "program": "dft", "known_error": "In our tests on ten faces, ionisation energies were on average 0.4 eV off in HSE06 and 0.8 in r²SCAN, and up to 1.1 and 1.7 too low (MgO), and seven faces' affinities 0.3 and 0.4 eV off on average, and up to 0.9 and 1.2; the surface energy is untested."}, "notes": ["The cut breaks 7.7 Cs–Se (3.63 to 3.67 Å) bonds per nm², for the two new faces together.", "The slab is bare and stoichiometric. A learned potential (PET-OMat) chose its cut and starting positions, from which r²SCAN+rVV10 relaxed it, with its middle held. A reconstruction may have been missed.", "The values leave out spin–orbit coupling.", "The remaining notes are on the crystal's structure and ground state.", "The gap in r²SCAN+rVV10 is typically 20 to 30% too narrow, by our tests."], "values": {"surface_energy_J_per_m2": 0.17, "ionisation_energy_eV": 4.68, "electron_affinity_eV": 3.35, "ionisation_energy_hse06_eV": 5.03, "electron_affinity_hse06_eV": 3.13, "gap_at_face_eV": 1.33, "tensile_surface_stress_averaged_over_directions_N_per_m": 0.1, "outer_atoms_move_out_from_slab_middle_A": {"Cs": -0.02}}, "structure": {"cell": {"a": 7.13, "b": 7.112, "c": 8.08, "alpha": 93.55, "beta": 115.83, "gamma": 109.27}, "sites": [["Cs", "2i", 0.231, 0.1892, 0.3693], ["Sn", "2i", 0.2236, 0.5143, 0.9271], ["Se", "2i", 0.1851, 0.6228, 0.6148], ["Se", "2i", 0.228, 0.6986, 0.2115], ["Se", "2i", 0.3358, 0.2091, 0.9476]], "relaxed_in": "r²SCAN+rVV10", "starting_structure": "a calculated one from the Materials Project", "slab": {"atoms": 40, "thickness_A": 26.1, "surface_cell": {"a": 7.13, "b": 8.08, "gamma": 64.2}}}, "ground_state": {"method": "r²SCAN+rVV10", "program": "dft", "energy_above_hull_meV_per_atom": 0, "magnetic_order": "none"}, "run_times": {"this_property": ["The learned potential PET-OMat, first guess at the structure, which DFT may not use (10 atoms): 8 s on 4 vCPUs (Intel Xeon).", "The learned potential PET-OMat, screening and relaxations of candidate slabs, 3 runs (at most 128 atoms): from 53 s (1 face) to 3.5 min (14 faces) on 16 vCPUs (AMD EPYC), summing to 5.8 min.", "r²SCAN+rVV10 relaxation in a fixed cell, 6 runs (cell with vacuum): from 35 s (40 atoms, 6 k-points, 4 steps) to 66 s (30 atoms, 6 k-points, 9 steps) on 16 vCPUs, summing to 5.2 min.", "r²SCAN+rVV10 single point, 9 runs (cell with vacuum): from 12 s (30 atoms, 6 k-points) to 57 s (50 atoms, 6 k-points) on 16 vCPUs, summing to 3.8 min.", "r²SCAN+rVV10 single point, 3 runs (10 atoms): from 6 s (36 k-points) to 8 s (45 k-points) on 4 vCPUs (AMD EPYC), summing to 20 s.", "r²SCAN+rVV10 single point with band energies, 3 runs (cell with vacuum): from 64 s (40 atoms, 9 k-points, bands at 20 k-points) to 2.3 min (50 atoms, 6 k-points, bands at 17 k-points) on 16 vCPUs (Intel Xeon), summing to 5.0 min.", "r²SCAN+rVV10 single point with band energies, 2 runs (10 atoms, bands at 1 k-point): 6 s (3×3×3 k-mesh) and 11 s (48 k-points) on 4 vCPUs (AMD EPYC).", "HSE06 single point with band energies (10 atoms, 48 k-points, bands at 1 k-point): 21 s on 32 vCPUs (Intel Xeon).", "HSE06 single point, 3 runs (30 atoms, 4 k-points, cell with vacuum): 39 s to 3.5 min each on 16 vCPUs, summing to 5.3 min.", "Together these used 6.9 vCPU-hours.", "These runs were for 3 cuts of its faces together."]}}